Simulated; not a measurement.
{"formula": "MoBr3", "space_group": "Pmmn", "property": "relaxed structure and ground state", "method": {"name": "optB86b-vdW", "program": "VASP 6.6.1", "in_general": "The crystal is relaxed with density functional theory in VASP, a plane-wave PAW code, using optB86b-vdW, a nonlocal van der Waals functional, with spin. DFT starts from a learned potential's guess (PET-MAD or PET-OMat) where that lies near the starting structure, and from the starting structure too where the guess goes far. A few collinear magnetic orders are tried wherever a moment survives, and the relaxation keeps the starting symmetry unless such an order lowers it. All this is at 0 K, for perfectly ordered crystals, without zero-point energy, spin–orbit coupling or a Hubbard U. VASP gives the energies, forces and stresses, and our own optimiser moves the atoms and the cell, with the stress corrected for the finite cutoff."}, "values": {"volume_Å3_per_atom": 28.26, "density_g_per_cm3": 4.93, "formation_energy_eV_per_atom": -0.552, "band_gap_eV": 1.15, "least_direct_gap_eV": 1.2, "magnetic_order": "antiferromagnetic", "net_spin_moment_μB_per_formula_unit": 0.0, "largest_atomic_spin_moment_μB": 1.51}, "structure": {"origin_choice": 2, "cell": {"a": 6.021, "b": 11.397, "c": 6.589}, "sites": [["Mo", "4f", 0.0261, 0.25, 0.2418], ["Br", "2a", 0.25, 0.25, 0.9098], ["Br", "2b", 0.25, 0.75, 0.4516], ["Br", "4e", 0.25, 0.0835, 0.4074], ["Br", "4e", 0.25, 0.5966, 0.9112]], "relaxed_in": "optB86b-vdW", "starting_structure": "a measured one from the Crystallography Open Database", "before_relaxation": {"space_group": "Pmmn", "origin_choice": 2, "cell": {"a": 6.077, "b": 11.442, "c": 6.605}, "sites": [["Mo", "4f", 0.0135, 0.25, 0.2461], ["Br", "2a", 0.25, 0.25, 0.9273], ["Br", "2b", 0.25, 0.75, 0.4427], ["Br", "4e", 0.25, 0.0896, 0.4069], ["Br", "4e", 0.25, 0.5955, 0.9082]]}}, "measured": ["Measured at 298 K: a = 6.077 Å, b = 11.442 Å and c = 6.605 Å (Merlino et al., Chemistry of Materials, 2004; COD 4000455). The relaxed volume is 1.6% smaller. In the measured cell, the relaxed fractional coordinates put every atom within 0.12 Å of its measured place. One Mo atom's nearest Mo in the measured crystal lies at 2.87 Å, and in the relaxed one those two lie 2.70 Å apart. Either the calculation or the measurement may be at fault, since published coordinates are often much less sure than the cell."], "notes_on_the_results": {"notes": ["Relaxed MoBr₃: space group Pmmn, 16 atoms in the primitive cell, 28.26 Å³ per atom, 4.93 g/cm³", "Neighbours: Mo has 6 Br (3 at 2.57, 2 at 2.61 and 1 at 2.62 Å) and 2 Mo at 2.70 and 3.32 Å [MoBr₆ octahedron, angles 84 to 95°]. Br1 has 2 Mo at 2.57 Å (63° apart). Br2 has 2 Mo at 2.62 Å (79° apart). Br3 has 2 Mo at 2.57 Å (63° apart). Br4 has 2 Mo at 2.61 Å (79° apart).", "The strongest bonds, judged by their lengths, form chains, and the shortest contact between those is Br–Br at 3.76 Å.", "DFT ends in this structure both from the starting structure and from a learned potential's guess.", "Formation energy: −0.552 eV per atom, from bcc Mo (space group Im-3m) and solid Br₂ (space group Cmce).", "Magnetism: antiferromagnetic, with no net moment. Spins are opposed in all of the Mo–Mo pairs at 2.70 Å and in all at 3.32 Å. The spins form alternating (110) layers, 2.4 to 2.9 Å apart. The moments within atomic spheres, whose radii are about 0.4 of each atom's shortest bond and so grow with it, are Mo ±1.51 μB.", "This is the lowest state found from 18 collinear starts. On the structure relaxed from parallel spins, rougher runs with fewer k-points give the states these energies in meV per Mo, by the share of Mo–Mo pairs that are opposed: all at 2.77 Å, none at 6.54 Å, all at 6.58 Å and all at 6.62 Å, −58; this order (all at 2.77 Å, all at 6.54 Å, none at 6.58 Å and all at 6.62 Å), −58; all at 2.77 Å, half at 6.54 Å, all at 6.58 Å and half at 6.62 Å, −58; all at 2.77 Å, half at 6.54 Å, none at 6.58 Å and half at 6.62 Å, −58; parallel, 0. With each relaxed and with the full k-points, this state lies 65 meV per Mo below parallel spins. The list leaves out further states, from −57 up.", "Band gap (optB86b-vdW): 1.15 eV, indirect, from Γ to the zone-boundary point k = (0.5, 0.5, 0.5). The least direct gap is 1.20 eV, at Γ. Here k is in the reciprocal axes of the conventional cell."]}, "run_times": {"this_calculation": ["VASP, optB86b-vdW single point, 60 runs: from 36 s (16 atoms, 24 k-points, light settings) to 8.0 min (32 atoms, 16 k-points, spin-polarised, light settings) on 32 vCPUs, summing to 3.0 h.", "The learned potential PET-OMat, finite-difference Hessian to precondition DFT's relaxation, 27 runs: from 8 s (16 atoms) to 12 s (32 atoms) on 4 vCPUs (Intel Xeon), summing to 4.2 min.", "VASP, optB86b-vdW relaxation, 27 runs: from 3.2 min (16 atoms, 48 k-points, 3 steps) to 58 min (32 atoms, 12 k-points, spin-polarised, 9 steps) on 32 vCPUs, summing to 6.3 h.", "VASP, optB86b-vdW single point with band energies (16 atoms, 48 k-points, bands at 105 k-points, spin-polarised): 8.2 min on 32 vCPUs (AMD EPYC).", "Together these used 301 vCPU-hours."]}}